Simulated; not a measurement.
{"formula": "Ce4N2S3", "space_group": "C2/m", "property": "band gap", "method": {"name": "HSE06, without phonons or spin–orbit coupling", "program": "dft", "known_error": "We have no test on such magnets, and in our tests on 44 magnetic insulators of 3d metals HSE06 missed the measured gap by 0.7 eV on average."}, "notes": ["Coordinates of k are in the reciprocal axes of the conventional cell.", "The remaining notes are on the crystal's structure and ground state.", "r²SCAN leaves the 4f electron of trivalent Ce at the Fermi level, which can make an insulator a metal. A partly filled 4f shell has several states in r²SCAN, and a calculation can end in one that is up to 0.1 eV per atom above the lowest.", "r²SCAN can give a metal moments that are too large, or that the real one lacks, and can choose the wrong order."], "caution": "The crystal's structure or ground state is in some doubt; see the notes after the results.", "structure": {"cell": {"a": 13.535, "b": 4.002, "c": 10.437, "beta": 130.76}, "sites": [["Ce", "4i", 0.2511, 0, 0.3571], ["Ce", "4i", 0.4355, 0, 0.1379], ["N", "4i", 0.3497, 0, 0.6392], ["S", "2a", 0, 0, 0], ["S", "4i", 0.1645, 0, 0.7739]], "relaxed_in": "r²SCAN", "starting_structure": "a calculated one, made by putting other elements into a structure from the Materials Project or the Crystallography Open Database and relaxing it with the learned potential PET-OMat"}, "values": {"band_gap_eV": 1.07, "gap_type": "direct", "valence_top_at": "zone-boundary point k = (1, 0, −1)", "conduction_bottom_at": "zone-boundary point k = (1, 0, −1)", "least_direct_gap_eV": 1.07}, "ground_state": {"method": "r²SCAN", "program": "dft", "energy_above_hull_meV_per_atom": 0, "band_gap_eV": 0.0, "magnetic_order": "ferromagnetic", "kind_of_order_is_decided_in_this_method": false}, "notes_on_the_results": {"notes": ["Both edges belong to the majority spin.", "The valence bands are as high at a point near k = (1, 0.11, −1), to within 0.01 eV.", "The structure was relaxed as a metal's, since r²SCAN leaves it no gap.", "The remaining notes are on the crystal's structure and ground state.", "The magnetic order is undecided, since the lowest states are too close to rank with confidence."]}, "run_times": {"this_property": ["HSE06 single point with band energies (9 atoms, 81 k-points, bands at 8 k-points, spin-polarised): 15 min on 16 vCPUs (AMD EPYC)."]}}